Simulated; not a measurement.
{"formula": "Fe2Rh3", "space_group": "I4/mmm", "property": "magnetic ground state among collinear orders", "method": {"name": "r²SCAN", "program": "dft", "known_error": "On metals of V to Ni other than oxides and halides in our tests, it told rightly whether a magnet has a net moment or is an antiferromagnet in 82 of 96, made strong magnets' net moments 14% too large on average, and gave moments to 13 of 22 that have no magnetic order. Its competing phases and elements may have used any of our builds. Put on one zero, their energies agreed within 0.13 meV per atom in nine of ten, but about one magnetic run in fifty ended in another state."}, "notes": ["The moments are spins alone, and a site's is that within a sphere whose radius is about 0.4 of its atom's shortest bond.", "A label such as Rh1 counts that element's sites, in the structure's order.", "Moments that are too large can reverse the polarisation's sign, as they do in iron.", "r²SCAN puts the magnetic metals Cr, Fe and Co too low in energy beside many of their compounds, so one that has been made can seem unstable, most of all where that element is among its competing phases.", "In our tests r²SCAN made most magnetic metals' net moments too large, a few by over half. A weak moment can be several times too large, and even a large one may not be real."], "caution": "Some of these results are doubtful; see the notes after them.", "values": {"magnetic_order": "ferromagnetic", "kind_of_order_is_decided_in_this_method": true, "net_moment_μB_per_formula_unit": 9.92, "magnetisation_T": 1.69, "site_moments_μB": {"Fe": 3.42, "Rh1": 1.1, "Rh2": 1.11}, "spin_polarisation_at_fermi_level_percent": -17, "list_of_orders": [{"order": "parallel spins", "energy_meV_per_magnetic_atom": 0}, {"order": "spins opposed in none of the Fe–Fe pairs at 2.98 Å, none at 3.07 Å and all at 5.08 Å", "energy_meV_per_magnetic_atom": 90}, {"order": "spins opposed in none of the Fe–Fe pairs at 2.98 Å, all at 3.07 Å and none at 5.08 Å", "energy_meV_per_magnetic_atom": 170}, {"order": "spins opposed in none of the Fe–Fe pairs at 2.98 Å, all at 3.07 Å and all at 5.08 Å", "energy_meV_per_magnetic_atom": 228}, {"order": "spins opposed in all of the Fe–Fe pairs at 2.98 Å, all at 3.07 Å and half at 5.08 Å", "energy_meV_per_magnetic_atom": 276}]}, "structure": {"cell": {"a": 2.978, "c": 15.386}, "sites": [["Fe", "4e", 0, 0, 0.4003], ["Rh", "2a", 0, 0, 0], ["Rh", "4e", 0, 0, 0.1907]], "relaxed_in": "r²SCAN", "starting_structure": "a calculated one from the Alexandria database"}, "ground_state": {"method": "r²SCAN", "program": "dft", "energy_above_hull_meV_per_atom": 12}, "notes_on_the_results": {"notes": ["By their coarse meshes of k-points, the list's energies can be several meV off.", "The polarisation is averaged over about 0.1 eV, and is negative since it favours the minority spin.", "The crystal's relaxation moved far from the starting structure.", "This is the lowest state found from 17 collinear starts. The list's distances and energies, per Fe, are from rougher runs with fewer k-points, on the structure relaxed from parallel spins. With the two compared states relaxed and with the full k-points, the best other state lies 86 meV per Fe higher. The list leaves out further states, from +253 up.", "The ground state leaves out spin–orbit coupling, which is strong on Rh, and can change or remove the moments, and with them the order and any gap."]}}